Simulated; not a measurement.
{"formula": "La4Zn3Ge", "space_group": "P4/mmm", "property": "orbital make-up of the electronic states", "method": {"name": "r²SCAN, with Löwdin's projections of the states", "program": "our DFT code", "known_error": "In our tests on 61 crystals, our DFT code and VASP agreed within 0.05 eV on a centre and 1 point on a share nine times in ten, but another choice of orbitals often changes a share by 10 to 60% of itself, and typically moves a centre by 0.1 eV, or by 0.3 for an early metal's d and 0.7 for a metal's p."}, "notes": ["Our DFT code projects the states on free atoms' orbitals, made orthogonal by Löwdin's method, and our own script averages over energy, so counts and shares are approximate.", "A shell's centre is the mean energy of the middle 80% of its filled states, over all its element's atoms, and its marks are the means around their 10% and 90% points. Its count includes its share of the bonds, so a formally empty shell has one too.", "In our tests against measurement (in arXiv:1505.05245 and arXiv:2007.11150), r²SCAN put the d states of Zn and Cd 1.6 to 3.2 eV too high.", "Energies are from the Fermi level, and states are counted down to −12 eV, or −17 for La 5d, Zn 3d, Ge 4s and Ge 4p. A shell may have gaps between its marks, so its centre is a mean and needn't be a level. Weight in a distant band can pull a mark far out, and the centre too.", "Densities of states are of both spins, and are converged to about 5%, except beside narrow peaks and in dips. Those at the Fermi level are averaged over about 0.1 eV, so beside a steep edge they take in its tail.", "The rest of the states lies in shells that aren't named, such as most elements' outer s, or in no orbital, as between the atoms. Most metals' empty p shells aren't projected on, so their neighbours' counts and shares take in part of that weight.", "The d shell of La is wide enough to take in part of the neighbours' states, so its weight in the filled states and at the Fermi level can be too high.", "The f shell of La is empty in the free atom, so its count is mixed in from other states, and its weight in the filled states and at the Fermi level depends much on the projection."], "structure": {"cell": {"a": 3.841, "c": 14.441}, "sites": [["La", "2g", 0, 0, 0.1251], ["La", "2g", 0, 0, 0.3883], ["Zn", "1c", 0.5, 0.5, 0], ["Zn", "2h", 0.5, 0.5, 0.2485], ["Ge", "1d", 0.5, 0.5, 0.5]], "relaxed_in": "r²SCAN", "starting_structure": "a calculated one from the Alexandria database"}, "values": {"filled_shells": {"La 5d": {"electrons_per_atom": 2.5, "centre_eV": -1.69, "lower_mark_eV": -5.0, "upper_mark_eV": -0.2}, "La 4f": {"electrons_per_atom": 0.2, "centre_eV": -0.99, "lower_mark_eV": -3.7, "upper_mark_eV": -0.1}, "Zn 3d": {"electrons_per_atom": 9.9, "centre_eV": -7.18, "lower_mark_eV": -7.3, "upper_mark_eV": -7.1}, "Ge 4s": {"electrons_per_atom": 1.3, "centre_eV": -7.96, "lower_mark_eV": -8.4, "upper_mark_eV": -6.6}, "Ge 4p": {"electrons_per_atom": 2.8, "centre_eV": -1.71, "lower_mark_eV": -3.0, "upper_mark_eV": -0.4}}, "states_at_the_fermi_level_per_eV_per_atom": 0.96, "mean_states_per_eV_per_atom_in_ranges_from_the_fermi_level": {"−1.5 to 0 eV": 0.77, "−0.3 to 0 eV": 0.94, "0 to 0.3 eV": 1.01, "0 to 1.5 eV": 0.96}, "shares_at_the_fermi_level_percent": {"La 5d": 65, "La 4f": 7, "Ge 4p": 6, "Zn 3d": 1, "the rest": 20}, "states_at_the_fermi_level_per_eV_per_atom_of_its_element": {"La 5d": 1.26, "La 4f": 0.14, "Zn 3d": 0.016, "Ge 4s": 0.036, "Ge 4p": 0.5}}, "ground_state": {"method": "r²SCAN", "program": "our DFT code", "energy_above_hull_meV_per_atom": 90, "magnetic_order": "none"}, "notes_on_the_results": {"notes": ["Within 1.5 eV of the Fermi level the density of states, per eV and atom and averaged over about 0.1 eV, is highest (1.66) at +1.30 eV. Within 1.5 eV of the Fermi level it is lowest (0.28) at +0.70 eV."]}, "run_times": {"this_property": ["Our DFT code, r²SCAN single point with density of states (8 atoms, 243 k-points, 1,445-point k-mesh for the density of states): 13 s on 16 vCPUs (AMD EPYC)."]}}